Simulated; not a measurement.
{"formula": "CrPd5Se", "space_group": "P4/mmm", "property": "magnetic moments under pressure", "method": {"name": "r²SCAN, from cells of slightly less and more volume with the shape and atoms relaxed, at 0 K", "program": "dft", "known_error": "In our tests of r²SCAN on three strongly magnetic metals, the net moment's fall with pressure was within 12% of the measured one in two of them, but three times too small in YFe₂, and in 29 crystals whose d ln m/d ln V was 1 or more, another meta-GGA found no magnetic order in half, and typically differed by a factor of two in the rest."}, "notes": ["The remaining notes are on the crystal's structure and ground state.", "r²SCAN can give a metal moments that are too large, or that the real one lacks, and can choose the wrong order."], "structure": {"cell": {"a": 3.96, "c": 7.102}, "sites": [["Cr", "1a", 0, 0, 0], ["Pd", "1c", 0.5, 0.5, 0], ["Pd", "4i", 0, 0.5, 0.2733], ["Se", "1d", 0.5, 0.5, 0.5]], "relaxed_in": "r²SCAN", "starting_structure": "a calculated one from the Alexandria database"}, "values": {"log_moment_slope_with_log_volume": 0.32, "hydrostatic_bulk_modulus_GPa": 147}, "ground_state": {"method": "r²SCAN", "program": "dft", "energy_above_hull_meV_per_atom": 45, "magnetic_order": "antiferromagnetic"}, "notes_on_the_results": {"notes": ["With 2% less and more volume (steps of 0.02 in ln V), and the shape and atoms relaxed, in the same magnetic order, the pressure changes by +3.11 and −2.79 GPa, which is a bulk modulus of 147 GPa. Each 1% of volume changes a by 0.31% and c by 0.39%.", "The integral of the spin density's size, which is 0.59 μB per atom, changes by −0.67% when squeezed and by +0.63% when stretched, so d ln m/d ln V is 0.32."]}, "run_times": {"this_property": ["r²SCAN relaxation in a fixed cell, 5 runs (14 atoms, 392 k-points, spin-polarised): from 21 s (1 step) to 38 s (3 steps) on 16 vCPUs (AMD EPYC), summing to 2.3 min."]}}